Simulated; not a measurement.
{"title": "On bare amorphous Al₂O₃, BF₃ converts the oxide: one Al atom leaves with F ligands, and the rest of the reagent stays", "sort": "conversion", "process": "A model of a step in thermal atomic layer etching. Materials and reagents are varied systematically, so this pair needn't be a known or workable etch.", "surface": "bare amorphous Al₂O₃. The reacting atom is one of the top Al atoms, chosen for its low coordination. It starts with 3 O as neighbours.", "notation": "Each energy is that of its equation's right side less the left, so it's negative where energy is released. What isn't in square brackets is a gas.", "series": [{"series": "On oxides, BF₃ converts the oxide: a metal atom leaves with F ligands, and the rest of the reagent stays", "what_changes": "the surface", "here": "bare amorphous Al₂O₃"}, {"series": "On bare amorphous Al₂O₃, a reagent converts the oxide: one Al atom leaves with F ligands, and the rest of the reagent stays", "what_changes": "the reagent", "here": "BF₃"}], "method": {"slab": "The slab was cut from a glass that the learned potential PET-MAD-S 1.6 quenched from the melt, and that r²SCAN+rVV10 relaxed to zero stress. Its lower part is held, and carries three split water molecules. That potential placed the water, and annealed the slab, and r²SCAN+rVV10 then chose among several forms. For this record DFT relaxed all but the 52 held atoms of the slab's 99 (Al₃₆H₆O₅₇), in a periodic cell of 10.36 by 10.70 Å at 90° (1.11 nm²) that is 30 Å high.", "dft": "Plane-wave PAW DFT in our DFT code, with a cutoff of 570 eV (around which the plane waves fade out), the Γ point alone, Gaussian smearing of 0.02 eV and a dipole correction. Each gas is one molecule in a box, at the same cutoff. Structures were converged on r²SCAN+rVV10's own forces, to 0.03 eV/Å unless a doubt says otherwise, by our optimiser, in which a learned potential only chooses the next point. Each energy is then a single point with a search for lower electronic states, magnetic ones included. The values in HSE06-D3(BJ), rev-vdW-DF2, RPBE and ωB97M-V are such single points on r²SCAN+rVV10's structures, and not those methods' own minima or saddles. RPBE has no dispersion term, so can put a state that dispersion binds, as it does a large adsorbed molecule, far too high.", "search": "Each changed surface was searched with the potential PET-MAD-S 1.6, learned from r²SCAN without spin, with D3(BJ) added, in 432 relaxations from random starts, short hot dynamics, ligands placed anew and hops of anions. Only forms in which every ligand is whole and bonded to some metal atom or the new centre, and no other metal atom has moved by over 1.6 Å, were counted. Those counts include a deeper search, from new starts and with more moves of anions, for the surface with 1 B in place of its Al atom. Molecules' shapes and spins were searched with the learned potential OrbMol-v2. DFT relaxed the lowest one or few of each, and its own lowest is given. A lower form may exist."}, "known_errors": ["This sort of step hasn't been checked against measurements on surfaces.", "A search with twice the effort and another seed led DFT to a form of one of the changed surfaces over 0.1 eV lower in 11 of 46 repeated cases (by up to 1.33 eV). Those repeats were made without any deeper search. On halides, slabs with 1.5 to 2.1 times the atoms changed 12 cases' energies by 0.076 eV on average (2.1% of their mean size), and by at most 0.22. VASP, on the same structures and where it found the same total moments, changed 26 cases' energies by 0.035 eV on average (1.3% of their mean size), and by at most 0.18. A finer k-mesh changed 24 cases' energies by 0.007 eV on average (0.2% of their mean size), and by at most 0.08.", "With two or more ligands on the atom, one search alone can miss a far lower form. ", "Molecules and crystals passed our check of the changes between like cases, against measured or tabulated enthalpies, which include the vibrations that these energies lack. r²SCAN+rVV10's mean errors, with their shares of the enthalpies' mean size, were 0.17 eV (5%) for 19 sublimations of halides, 0.10 eV (9%) for 13 gaseous dimers and adducts, 0.31 eV (33%) for 9 gas reactions that each exchange two to four F for Cl (half of it from InF₃ alone) and 0.33 eV (35%) for 4 reactions that form gaseous acetylacetonates. In the first two groups its values mostly lie above the enthalpies. On r²SCAN+rVV10's structures the four shares were 4, 8, 50 and 52% in HSE06-D3(BJ); 11, 10, 39 and 46% in rev-vdW-DF2; 43, 42, 41 and 53% in RPBE; 4, 5, 35 and 24% in ωB97M-V.", "Energies are electronic ones, extrapolated to no smearing, with no zero-point, thermal or entropy terms and no spin–orbit coupling. They hold for this slab and coverage, and the slab's size wasn't varied for this case.", "These are differences between minima. No barrier was calculated, nor any decomposition of the ligands, and each gas is the one written molecule, though some would condense or form larger ones.", "A conversion counts from the free reagent and the bare surface, so it includes the binding of all that stays. The merely adsorbed reagent may lie far lower, so a negative value doesn't show that the oxide is etched."], "doubts": ["This is one patch of 1.1 nm² of one glass, whose sites differ from each other and from other patches'."], "values": [{"quantity": "energy of the conversion", "definition": "[the starting surface] + BF₃ → [the surface with 1 B in place of its Al atom] + AlF₃", "eV": {"r²SCAN+rVV10": -0.17, "HSE06-D3(BJ)": -0.07, "rev-vdW-DF2": -0.35, "RPBE": -0.5, "ωB97M-V": -0.22}, "agreement": "The 4 methods with dispersion agree on the sign, and span 0.28 eV, or 165% of r²SCAN+rVV10's value. RPBE, without dispersion, has the same sign as r²SCAN+rVV10."}], "states": {"about": "All of these are r²SCAN+rVV10's, unless a key names another method. An atom's number is its place in the cell, and a bonded neighbour is any atom within about 1.3 times the sum of the covalent radii. A slab's gap and edges are those of the whole thin slab at its k-points, surface states and underside included, so they aren't the material's own. Where a molecule has no bound empty level, its LUMO is a state of its box. The dipole is the whole cell's, and is positive where its positive end is on top. Numbers differ from state to state. Positions are those of the reacting atom, its ligands and their bonded neighbours, or of the atoms around a vacancy, with the vacuum along +z.", "each": [{"state": "the starting surface", "formula": "Al₃₆H₆O₅₇", "bonded_neighbours_Å": {"Al88": "O71 1.67, O82 1.67, O61 1.76"}, "bonds_that_tie_it_to_the_surface_Å": {"Al88": [1.67, 1.67, 1.76]}, "bader_charges_e": {"Al88": 2.54}, "gap_eV": {"r²SCAN+rVV10": 4.33, "HSE06-D3(BJ)": 5.39}, "band_edges_from_the_vacuum_eV": {"r²SCAN+rVV10": {"highest_filled": -7.2, "lowest_empty": -2.87}, "HSE06-D3(BJ)": {"highest_filled": -8.03, "lowest_empty": -2.64}}, "dipole_e_Å": -0.65, "positions_Å": "O61 0.70 5.59 14.79; O71 -1.60 6.80 16.09; O82 1.18 8.15 15.52; Al88 -0.02 6.99 15.59"}, {"state": "BF₃", "formula": "BF₃", "bonded_neighbours_Å": {"B1": "F3 1.31, F2 1.31, F4 1.31"}, "bader_charges_e": {"B1": 2.51, "F4": -0.84}}, {"state": "the surface with 1 B in place of its Al atom", "formula": "Al₃₅BH₆O₅₇", "bonded_neighbours_Å": {"B99": "O71 1.34, O82 1.37, O61 1.47"}, "bonds_that_tie_it_to_the_surface_Å": {"B99": [1.34, 1.37, 1.47]}, "bader_charges_e": {"B99": 2.42}, "gap_eV": {"r²SCAN+rVV10": 4.35, "HSE06-D3(BJ)": 5.42}, "band_edges_from_the_vacuum_eV": {"r²SCAN+rVV10": {"highest_filled": -7.21, "lowest_empty": -2.86}, "HSE06-D3(BJ)": {"highest_filled": -8.05, "lowest_empty": -2.63}}, "dipole_e_Å": -0.65, "positions_Å": "O61 0.70 5.67 14.77; O71 -1.13 6.90 15.72; O82 1.07 7.91 15.36; B99 0.15 6.90 15.35"}, {"state": "AlF₃", "formula": "AlF₃", "bonded_neighbours_Å": {"Al1": "F4 1.63, F3 1.63, F2 1.63"}, "bader_charges_e": {"Al1": 2.6, "F2": -0.87, "F3": -0.87, "F4": -0.87}, "homo_lumo_gap_eV": {"r²SCAN+rVV10": 8.18, "HSE06-D3(BJ)": 9.33}, "positions_Å": "Al1 8.02 8.16 7.73; F2 8.25 8.48 9.31; F3 8.06 6.62 7.20; F4 7.74 9.38 6.69"}]}, "run_times": ["r²SCAN+rVV10 relaxation in our DFT code, with the learned potential PET-MAD choosing the steps, 2 runs (99 atoms): 58 to 83 s each on 16 vCPUs (AMD EPYC).", "r²SCAN+rVV10 single point in our DFT code, with a search for lower electronic states, 2 runs (99 atoms): 44 to 62 s each on 16 vCPUs (AMD EPYC).", "search for low forms with the learned potential PET-MAD and D3(BJ), 4 runs (99 to 101 atoms): 1,839 to 3,336 s each on 16 vCPUs (AMD EPYC, Intel Xeon).", "search for low forms with the learned potential PET-MAD and D3(BJ), 2 runs (99 atoms): 2,168 to 2,262 s each on 32 vCPUs (AMD EPYC).", "rev-vdW-DF2 single point in our DFT code, with a search for lower electronic states, 2 runs (99 atoms): 31 to 41 s each on 16 vCPUs (AMD EPYC).", "RPBE single point in our DFT code, with a search for lower electronic states, 2 runs (99 atoms): 29 to 36 s each on 16 vCPUs (AMD EPYC).", "HSE06-D3(BJ) single point in our DFT code, with a search for lower electronic states (99 atoms): 18 s on one H200.", "ωB97M-V single point in our DFT code, with a search for lower electronic states (99 atoms): 24 s on one H200.", "search for a molecule's low forms with the learned potential OrbMol-v2, 2 runs (4 atoms): 14 to 21 s each on 8 vCPUs (AMD EPYC).", "r²SCAN+rVV10 relaxation of a molecule in our DFT code, with the learned potential OrbMol-v2 choosing the steps, 2 runs (4 atoms): 13 to 15 s each on 16 vCPUs (AMD EPYC).", "r²SCAN+rVV10 single point of a molecule in our DFT code, with a search for lower electronic states, 2 runs (4 atoms): 28 to 29 s each on 8 vCPUs (AMD EPYC).", "rev-vdW-DF2 single point of a molecule in our DFT code, with a search for lower electronic states, 2 runs (4 atoms): 18 to 20 s each on 8 vCPUs (AMD EPYC).", "RPBE single point of a molecule in our DFT code, with a search for lower electronic states, 2 runs (4 atoms): 10 s each on 8 vCPUs (AMD EPYC).", "HSE06-D3(BJ) single point of a molecule in our DFT code, with a search for lower electronic states, 2 runs (4 atoms): 20 to 23 s each on 8 vCPUs (AMD EPYC).", "ωB97M-V single point of a molecule in our DFT code, with a search for lower electronic states, 2 runs (4 atoms): 63 to 79 s each on 8 vCPUs (AMD EPYC).", "HSE06-D3(BJ) single point in our DFT code, with a search for lower electronic states (99 atoms): 261 s on 16 vCPUs (Intel Xeon).", "ωB97M-V single point in our DFT code, with a search for lower electronic states (99 atoms): 812 s on 16 vCPUs (AMD EPYC 9755)."]}